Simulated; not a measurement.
{"series": "Core levels after adsorption of pyridine on α-Al₂O₃(0001)", "what_changes": "how the surface is ended", "about": "These values are gathered from the members' own records, and the series may have further members that aren't given here. A pair of members is compared in the methods that have both. The methods disagree on it if two put it in opposite orders, each by more than any stated margin, and it's otherwise too close to tell if one is within that margin. Signs are counted likewise. A percentage is null where the mean size is within the margin. Agreement between methods doesn't show that they're right.", "quantities": [{"quantity": "N 1s binding energy from the clean face's vacuum level, in eV", "methods_and_checks": ["Plane-wave PAW DFT in VASP 6.6.1, as the difference of total energies with and without a core hole, corrected on a surface for the hole's periodic images. Each functional takes the same structure, which r²SCAN+rVV10 in our DFT code relaxed, mostly from a learned potential's proposal. Each element's binding energies are tied to one measured line, so the functionals' agreement on their size shows little, and it's their changes between members that test them. The runs have a frozen core, and on our test molecules r²SCAN's 2p shifts of Al, Si, P and S were on average 6 to 7% larger than all-electron PySCF's, by up to 0.6 eV, and some metals' were off by as large a share or more. A small shift whose initial- and final-state parts nearly cancel can be off by a larger one. A member with unlike atoms of an element gives the sort that its note names. Unless the quantity names an element, that atom can be of another element from one member to the next, as the one that binds comes first. Outside metals each face has its own zero, its vacuum level, so a change of binding energy between faces includes that of their potentials, and spectra wouldn't show it as it stands. Members can differ in their site and coverage, and their own records have the known errors."], "members": [{"member": "bare α-Al₂O₃(0001)", "note": "1s of N in pyridine, bonded to 2 C, and to Al of the surface; its own record has a doubt. Its energy was slow to settle, probably as electrons drifted into a level that the hole pulls down, so every functional's value may include some or all of that transfer. Its values, but for PBEsol's, are from a second start, which stops sooner, with less transfer of electrons, and where a transfer is real the first may be the better.", "HSE06": 406.04}, {"member": "hydroxylated α-Al₂O₃(0001), with 5.1 terminal OH and 5.1 bridging OH per nm²", "note": "1s of N in pyridine, bonded to 2 C, and to Al of the surface", "r²SCAN": 406.24, "HSE06": 406.34, "PBEsol": 406.22}]}, {"quantity": "shift from free pyridine's N bonded to 2 C, in eV", "methods_and_checks": ["Plane-wave PAW DFT in VASP 6.6.1, as the difference of total energies with and without a core hole, corrected on a surface for the hole's periodic images. Each functional takes the same structure, which r²SCAN+rVV10 in our DFT code relaxed, mostly from a learned potential's proposal. Each element's binding energies are tied to one measured line, so the functionals' agreement on their size shows little, and it's their changes between members that test them. The runs have a frozen core, and on our test molecules r²SCAN's 2p shifts of Al, Si, P and S were on average 6 to 7% larger than all-electron PySCF's, by up to 0.6 eV, and some metals' were off by as large a share or more. A small shift whose initial- and final-state parts nearly cancel can be off by a larger one. A member with unlike atoms of an element gives the sort that its note names. Unless the quantity names an element, that atom can be of another element from one member to the next, as the one that binds comes first. Outside metals each face has its own zero, its vacuum level, so a change of binding energy between faces includes that of their potentials, and spectra wouldn't show it as it stands. Members can differ in their site and coverage, and their own records have the known errors."], "members": [{"member": "bare α-Al₂O₃(0001)", "note": "1s of N in pyridine, bonded to 2 C, and to Al of the surface; counted from free pyridine's N bonded to 2 C; its own record has a doubt. Its energy was slow to settle, probably as electrons drifted into a level that the hole pulls down, so every functional's value may include some or all of that transfer. Its values, but for PBEsol's, are from a second start, which stops sooner, with less transfer of electrons, and where a transfer is real the first may be the better.", "HSE06": 1.43}, {"member": "hydroxylated α-Al₂O₃(0001), with 5.1 terminal OH and 5.1 bridging OH per nm²", "note": "1s of N in pyridine, bonded to 2 C, and to Al of the surface; counted from free pyridine's N bonded to 2 C", "r²SCAN": 1.66, "HSE06": 1.73, "PBEsol": 1.54}]}, {"quantity": "C 1s binding energy from the clean face's vacuum level, in eV", "methods_and_checks": ["Plane-wave PAW DFT in VASP 6.6.1, as the difference of total energies with and without a core hole, corrected on a surface for the hole's periodic images. Each functional takes the same structure, which r²SCAN+rVV10 in our DFT code relaxed, mostly from a learned potential's proposal. Each element's binding energies are tied to one measured line, so the functionals' agreement on their size shows little, and it's their changes between members that test them. The runs have a frozen core, and on our test molecules r²SCAN's 2p shifts of Al, Si, P and S were on average 6 to 7% larger than all-electron PySCF's, by up to 0.6 eV, and some metals' were off by as large a share or more. A small shift whose initial- and final-state parts nearly cancel can be off by a larger one. A member with unlike atoms of an element gives the sort that its note names. Unless the quantity names an element, that atom can be of another element from one member to the next, as the one that binds comes first. Outside metals each face has its own zero, its vacuum level, so a change of binding energy between faces includes that of their potentials, and spectra wouldn't show it as it stands. Members can differ in their site and coverage, and their own records have the known errors."], "members": [{"member": "bare α-Al₂O₃(0001)", "note": "1s of C in pyridine, bonded to H, N and C; its own record has a doubt. Its energy was slow to settle, probably as electrons drifted into a level that the hole pulls down, so every functional's value may include some or all of that transfer. Its values, but for PBEsol's, are from a second start, which stops sooner, with less transfer of electrons, and where a transfer is real the first may be the better.", "HSE06": 292.05}, {"member": "hydroxylated α-Al₂O₃(0001), with 5.1 terminal OH and 5.1 bridging OH per nm²", "note": "1s of C in pyridine, bonded to H, N and C", "r²SCAN": 292.11, "HSE06": 292.24, "PBEsol": 292.02}]}, {"quantity": "shift from free pyridine's C bonded to H, N and C, in eV", "methods_and_checks": ["Plane-wave PAW DFT in VASP 6.6.1, as the difference of total energies with and without a core hole, corrected on a surface for the hole's periodic images. Each functional takes the same structure, which r²SCAN+rVV10 in our DFT code relaxed, mostly from a learned potential's proposal. Each element's binding energies are tied to one measured line, so the functionals' agreement on their size shows little, and it's their changes between members that test them. The runs have a frozen core, and on our test molecules r²SCAN's 2p shifts of Al, Si, P and S were on average 6 to 7% larger than all-electron PySCF's, by up to 0.6 eV, and some metals' were off by as large a share or more. A small shift whose initial- and final-state parts nearly cancel can be off by a larger one. A member with unlike atoms of an element gives the sort that its note names. Unless the quantity names an element, that atom can be of another element from one member to the next, as the one that binds comes first. Outside metals each face has its own zero, its vacuum level, so a change of binding energy between faces includes that of their potentials, and spectra wouldn't show it as it stands. Members can differ in their site and coverage, and their own records have the known errors."], "members": [{"member": "bare α-Al₂O₃(0001)", "note": "1s of C in pyridine, bonded to H, N and C; counted from free pyridine's C bonded to H, N and C; its own record has a doubt. Its energy was slow to settle, probably as electrons drifted into a level that the hole pulls down, so every functional's value may include some or all of that transfer. Its values, but for PBEsol's, are from a second start, which stops sooner, with less transfer of electrons, and where a transfer is real the first may be the better."}, {"member": "hydroxylated α-Al₂O₃(0001), with 5.1 terminal OH and 5.1 bridging OH per nm²", "note": "1s of C in pyridine, bonded to H, N and C; counted from free pyridine's C bonded to H, N and C", "r²SCAN": 0.78, "HSE06": 0.85, "PBEsol": 0.63}]}, {"quantity": "shift from free pyridine's C bonded to H and 2 C, in eV", "methods_and_checks": ["Plane-wave PAW DFT in VASP 6.6.1, as the difference of total energies with and without a core hole, corrected on a surface for the hole's periodic images. Each functional takes the same structure, which r²SCAN+rVV10 in our DFT code relaxed, mostly from a learned potential's proposal. Each element's binding energies are tied to one measured line, so the functionals' agreement on their size shows little, and it's their changes between members that test them. The runs have a frozen core, and on our test molecules r²SCAN's 2p shifts of Al, Si, P and S were on average 6 to 7% larger than all-electron PySCF's, by up to 0.6 eV, and some metals' were off by as large a share or more. A small shift whose initial- and final-state parts nearly cancel can be off by a larger one. A member with unlike atoms of an element gives the sort that its note names. Unless the quantity names an element, that atom can be of another element from one member to the next, as the one that binds comes first. Outside metals each face has its own zero, its vacuum level, so a change of binding energy between faces includes that of their potentials, and spectra wouldn't show it as it stands. Members can differ in their site and coverage, and their own records have the known errors."], "members": [{"member": "bare α-Al₂O₃(0001)", "note": "1s of C in pyridine, bonded to H and 2 C; counted from free pyridine's C bonded to H and 2 C (the one at 290.70 eV in r²SCAN, 1.39 and 1.39 Å from its heavy neighbours); its own record has a doubt. Its energy was slow to settle, probably as electrons drifted into a level that the hole pulls down, so every functional's value may include some or all of that transfer. Its values, but for PBEsol's, are from a second start, which stops sooner, with less transfer of electrons, and where a transfer is real the first may be the better. Of its like atoms that share a line, only the one with the hole gives the shift. They differ in the gas, so a step to another member can include a change of atom.", "HSE06": 0.7}, {"member": "hydroxylated α-Al₂O₃(0001), with 5.1 terminal OH and 5.1 bridging OH per nm²", "note": "1s of C in pyridine, bonded to H and 2 C; counted from free pyridine's C bonded to H and 2 C (the one at 290.70 eV in r²SCAN, 1.39 and 1.39 Å from its heavy neighbours). Of its like atoms that share a line, only the one with the hole gives the shift. They differ in the gas, so a step to another member can include a change of atom.", "r²SCAN": 0.71, "HSE06": 0.75}]}, {"quantity": "shift from the substrate's own line, of a surface atom that the species has changed, in eV", "methods_and_checks": ["Plane-wave PAW DFT in VASP 6.6.1, as the difference of total energies with and without a core hole, corrected on a surface for the hole's periodic images. Each functional takes the same structure, which r²SCAN+rVV10 in our DFT code relaxed, mostly from a learned potential's proposal. Each element's binding energies are tied to one measured line, so the functionals' agreement on their size shows little, and it's their changes between members that test them. The runs have a frozen core, and on our test molecules r²SCAN's 2p shifts of Al, Si, P and S were on average 6 to 7% larger than all-electron PySCF's, by up to 0.6 eV, and some metals' were off by as large a share or more. A small shift whose initial- and final-state parts nearly cancel can be off by a larger one. A member with unlike atoms of an element gives the sort that its note names. Unless the quantity names an element, that atom can be of another element from one member to the next, as the one that binds comes first. Outside metals each face has its own zero, its vacuum level, so a change of binding energy between faces includes that of their potentials, and spectra wouldn't show it as it stands. Members can differ in their site and coverage, and their own records have the known errors."], "members": [{"member": "bare α-Al₂O₃(0001)", "note": "2p3/2 of surface Al bonded to 3 O, and to N of the species", "r²SCAN": -0.53, "PBEsol": -0.39}, {"member": "hydroxylated α-Al₂O₃(0001), with 5.1 terminal OH and 5.1 bridging OH per nm²", "note": "2p3/2 of surface Al bonded to 4 O, and to N of the species", "r²SCAN": 0.36, "HSE06": 0.41, "PBEsol": 0.41}]}]}